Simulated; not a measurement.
{"formula": "AmZnSbO", "space_group": "P4/nmm", "property": "relaxed structure and formation energy", "method": {"name": "r²SCAN", "program": "dft", "known_error": "On layered and molecular crystals in our tests, it missed measured formation enthalpies by 0.09 eV per atom on average, and without dispersion forces made volumes 4% too large."}, "notes": ["DFT took every step of the relaxation. No distortion of lower symmetry was looked for, except any that an order of spins or orbitals brings, so the crystal may be unstable against one.", "The values with spin–orbit coupling rest on a further run, with no atom moved and the spins started along c. All the others leave it out. With Pa to Cm we haven't tested the coupling's effect on the formation energy against measurement, and it can differ much between functionals and between programs.", "The hull is built from a list of measured and predicted phases of these elements, in the same method. Most of those were relaxed by a learned potential and then loosely by DFT, which in a few left the potential's cell as it was.", "In our tests the cohesive energies of Th to Cm missed by up to 1 eV per atom.", "The density takes Am's mass number as 243.", "The states at the Fermi level are averaged over about 0.1 eV.", "Our list of phases has no other structure of this formula, so none was compared.", "Nearly all the compounds of Am from which the hull is built are copies of like elements' compounds, so a missing competing phase is likelier than usual.", "A partly filled 5f shell has several states in r²SCAN, and a calculation can end in one that is up to 0.1 eV per atom above the lowest, with another gap and another ranking of the magnetic orders. In our tests, r²SCAN's volumes for metals with moments on americium ran from 4 to 15% too large. In our tests against measurement, r²SCAN bound trivalent americium too weakly, by about 0.8 eV for each Am atom, and tetravalent by 0.4. So it can make americium divalent where it really isn't.", "The moments on americium are the spins alone, without the orbital moment. In trivalent americium, the usual kind, the orbital moment cancels the spin, so americium may really have no moment.", "Americium has no stable isotope, so this crystal is radioactive.", "DFT can miss strong correlation in the 5f bands of americium, so the real states at the Fermi level may be quite different.", "r²SCAN can give a metal moments that are too large, or that the real one lacks, and can choose the wrong order."], "caution": "Some of these results are doubtful; see the notes after them.", "structure": {"origin_choice": 2, "cell": {"a": 4.092, "c": 9.951}, "sites": [["Am", "2c", 0.25, 0.25, 0.3857], ["Zn", "2a", 0.75, 0.25, 0], ["Sb", "2c", 0.25, 0.25, 0.8219], ["O", "2b", 0.75, 0.25, 0.5]], "relaxed_in": "r²SCAN", "before_relaxation": {"source": "a guess, made by putting other elements into another crystal's structure, with its cell estimated from like compounds, by learned potentials and a fit to DFT's volumes", "left_out_as_compressed": true, "compared_with": "the relaxed cell, which is over 3% larger"}}, "values": {"formation_energy_eV_per_atom": -1.597, "energy_above_hull_meV_per_atom": 0, "cohesive_energy_eV_per_atom": 3.88, "band_gap_eV": 0.0, "states_at_fermi_level_per_eV_per_atom": 0.6, "unenhanced_sommerfeld_coefficient_mJ_per_K2_per_mol_of_atoms": 1.41, "density_g_per_cm3": 8.89, "volume_Å3_per_atom": 20.83, "magnetic_order": "ferromagnetic", "kind_of_order_is_decided_in_this_method": true, "net_moment_μB_per_formula_unit": 6.15, "formation_energy_with_spin_orbit_eV_per_atom": -1.638, "band_gap_with_spin_orbit_eV": 0.0, "states_at_fermi_level_with_spin_orbit_per_eV_per_atom": 0.85, "dimensions_of_bonding": 2, "is_polar": false, "nearest_neighbours_Å": {"Am–O": 2.34, "Zn–Sb": 2.71}, "neighbours": {"Am": "4 O at 2.34 Å [AmO₄, all to one side, with angles of 76 and 122°]", "Zn": "4 Sb at 2.71 Å and 4 Zn at 2.89 Å", "Sb": "4 Zn at 2.71 Å", "O": "4 Am at 2.34 Å [OAm₄ tetrahedron, angles 104 to 122°]"}, "shortest_distances_of_other_pairs_Å": {"Am–Sb": 3.55, "Am–Am": 3.68}, "lowest_mixture_of_other_formulas": [{"formula": "Am2O3", "space_group": "Ia-3", "share_of_atoms": 0.417, "formation_energy_eV_per_atom": -3.215}, {"formula": "AmZn2Sb2", "space_group": "P-3m1", "share_of_atoms": 0.399, "formation_energy_eV_per_atom": -0.517, "structure_is_by_analogy": true}, {"formula": "ZnSb2", "space_group": "P2_1/c", "share_of_atoms": 0.136, "formation_energy_eV_per_atom": -0.097, "structure_is_by_analogy": true}, {"formula": "Am4Zn51", "space_group": "R-3", "share_of_atoms": 0.049, "formation_energy_eV_per_atom": -0.203, "structure_is_by_analogy": true}], "energy_above_that_mixture_meV_per_atom": -28}, "notes_on_the_results": {"notes": ["Through its 4 O, Am shares edges with 4 Am, and corners with 4 Am (Am–O–Am 122°). That count leaves out Zn and Sb.", "The strongest bonds, judged by their lengths, form layers, and the shortest contact between those is Am–Sb at 3.55 Å.", "The formation energy is relative to distorted double hcp Am (antiferromagnetic in r²SCAN, unlike the real metal), hcp Zn, rhombohedral Sb and O₂ molecules.", "The relaxed crystal is itself among the listed phases, one built by analogy with a form of NdZnSbO.", "Spin–orbit coupling's change in the states at the Fermi level is so large that it may come from a sharp peak in the density of states, and is then unreliable."]}, "run_times": {"relaxation_and_ground_state": ["r²SCAN single point, 6 runs (spin-polarised): from 12 s (8 atoms, 64 k-points) to 88 s (16 atoms, 128 k-points, light settings) on 4 vCPUs, summing to 4.5 min.", "r²SCAN single point, 5 runs (spin-polarised): from 23 s (16 atoms, 128 k-points, light settings) to 1.9 min (32 atoms, 64 k-points, light settings) on 16 vCPUs (Intel Xeon), summing to 5.2 min.", "r²SCAN relaxation (8 atoms, 256 k-points, spin-polarised, 7 steps): 92 s on 16 vCPUs (Intel Xeon).", "r²SCAN single point with band energies (8 atoms, 576 k-points, bands at 148 k-points, spin-polarised): 52 s on 16 vCPUs (Intel Xeon).", "r²SCAN single point with density of states (8 atoms, 147 k-points, 1,176-point k-mesh for the density of states, spin-polarised): 24 s on 16 vCPUs (Intel Xeon).", "r²SCAN+SOC single point with density of states (8 atoms, 147 k-points, 1,176-point k-mesh for the density of states): 2.7 min on 16 vCPUs (Intel Xeon).", "Together these used 3.1 vCPU-hours."]}}